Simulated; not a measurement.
{"formula": "Ca5(BO3)3F", "space_group": "Cm", "property": "relaxed structure and ground state", "method": {"name": "optB88-vdW", "program": "VASP 6.6.1", "in_general": "The crystal is relaxed with density functional theory in VASP, a plane-wave PAW code, using optB88-vdW, a nonlocal van der Waals functional, with spin. DFT starts from a learned potential's guess (PET-MAD or PET-OMat) where that lies near the starting structure, and from the starting structure too where the guess goes far. A few collinear magnetic orders are tried wherever a moment survives, and the relaxation keeps the starting symmetry unless such an order lowers it. All this is at 0 K, for perfectly ordered crystals, without zero-point energy, spin–orbit coupling or a Hubbard U. VASP gives the energies, forces and stresses, and our own optimiser moves the atoms and the cell, with the stress corrected for the finite cutoff."}, "values": {"volume_Å3_per_atom": 12.61, "density_g_per_cm3": 2.9, "formation_energy_eV_per_atom": -3.272, "band_gap_eV": 4.38, "least_direct_gap_eV": 4.38, "magnetic_order": "none"}, "structure": {"cell": {"a": 8.135, "b": 16.09, "c": 3.528, "beta": 100.64}, "sites": [["Ca", "2a", 0, 0, 0], ["Ca", "4b", 0.1119, 0.3823, 0.2938], ["Ca", "4b", 0.2355, 0.1784, 0.6365], ["B", "2a", 0.3538, 0, 0.6761], ["B", "4b", 0.4196, 0.3041, 0.0503], ["O", "2a", 0.1814, 0, 0.5857], ["O", "4b", 0.0575, 0.145, 0.0611], ["O", "4b", 0.2636, 0.3271, 0.8477], ["O", "4b", 0.4325, 0.228, 0.2383], ["O", "4b", 0.441, 0.0744, 0.7223], ["F", "2a", 0.7945, 0, 0.3931]], "relaxed_in": "optB88-vdW", "starting_structure": "a measured one from the Crystallography Open Database", "before_relaxation": {"space_group": "Cm", "cell": {"a": 8.129, "b": 16.051, "c": 3.539, "beta": 100.94}, "sites": [["Ca", "2a", 0, 0, 0], ["Ca", "4b", 0.1125, 0.3825, 0.2958], ["Ca", "4b", 0.2343, 0.1782, 0.6337], ["B", "2a", 0.3556, 0, 0.674], ["B", "4b", 0.42, 0.3043, 0.047], ["O", "2a", 0.1826, 0, 0.581], ["O", "4b", 0.0566, 0.1439, 0.055], ["O", "4b", 0.263, 0.3278, 0.843], ["O", "4b", 0.4359, 0.2293, 0.235], ["O", "4b", 0.444, 0.0737, 0.722], ["F", "2a", 0.7952, 0, 0.388]]}}, "measured": ["Measured at an unlisted temperature: a = 8.129 Å, b = 16.051 Å, c = 3.539 Å and β = 100.94° (Acta Crystallographica C 45, 1861, 1989; COD 2018872). The relaxed volume is 0.1% larger. In the measured cell, the relaxed fractional coordinates put every atom within 0.03 Å of its measured place."], "notes_on_the_results": {"notes": ["Relaxed Ca₅(BO₃)₃F: space group Cm, 18 atoms in the primitive cell, 12.61 Å³ per atom, 2.90 g/cm³", "Neighbours: Ca1 has 4 O (1 at 2.26, 1 at 2.31 and 2 at 2.38 Å) and 2 F at 2.36 and 2.46 Å [CaO₄F₂ octahedron, angles 81 to 101°]. Ca2 has 5 O at 2.28 to 2.35 Å and 1 F at 2.39 Å [CaO₅F octahedron, angles 81 to 99°]. Ca3 has 8 O (6 at 2.33 to 2.54 and 2 at 2.90 to 3.01 Å). B1 and B2 have 3 O at 1.38 to 1.39 Å. O1 has 1 B at 1.38 Å and 4 Ca (1 at 2.26, 1 at 2.31 and 2 at 2.90 Å). O2, O3 and O5 have 1 B at 1.38 to 1.39 Å and 3 Ca at 2.29 to 2.50 Å. O4 has 1 B at 1.39 Å and 4 Ca (3 at 2.28 to 2.54 and 1 at 3.01 Å). F has 4 Ca (1 at 2.36, 2 at 2.39 and 1 at 2.46 Å). The shortest Ca–B distance is 2.77 Å and Ca–Ca 3.53 Å.", "Formation energy: −3.272 eV per atom, from fcc Ca (space group Fm-3m), α-rhombohedral B (space group R-3m), O₂ molecules and F₂ molecules.", "Magnetism: no moments survive from a start with parallel spins.", "Band gap (optB88-vdW): 4.38 eV, direct, at Γ."]}, "run_times": {"this_calculation": ["VASP, optB88-vdW single point, 2 runs (18 atoms): 38 s (20 k-points, spin-polarised, light settings) and 85 s (84 k-points) on 32 vCPUs.", "The learned potential PET-OMat, finite-difference Hessian to precondition DFT's relaxation (18 atoms): 12 s on 4 vCPUs (AMD EPYC).", "VASP, optB88-vdW relaxation (18 atoms, 20 k-points, 3 steps): 2.2 min on 32 vCPUs (AMD EPYC).", "VASP, optB88-vdW single point with band energies (18 atoms, 48 k-points, bands at 109 k-points): 2.7 min on 32 vCPUs (AMD EPYC).", "Together these used 3.7 vCPU-hours."]}}